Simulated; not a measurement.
{"formula": "La2RuPdN", "space_group": "P4/mmm", "property": "relaxed structure and formation energy", "method": {"name": "r²SCAN", "program": "dft", "known_error": "On compounds other than oxides and halides in our tests, it missed measured formation enthalpies by 0.06 eV per atom and volumes by 1.6% on average. Its competing phases and elements may have used any of our builds. Put on one zero, their energies agreed within 0.13 meV per atom in nine of ten, but about one magnetic run in fifty ended in another state."}, "notes": ["A learned potential took the relaxation's first steps, and DFT finished it. No distortion of lower symmetry was looked for, except any that an order of spins or orbitals brings, so the crystal may be unstable against one.", "The hull is built from a list of measured and predicted phases of these elements, in the same method. Most of those were relaxed by a learned potential and then loosely by DFT, which in a few left the potential's cell as it was.", "In our tests the cohesive energies of 22 transition metals missed by 0.4 eV per atom on average, and a compound carries its elements' errors in proportion.", "The states at the Fermi level are averaged over about 0.1 eV.", "Our list of phases has no other structure of this formula, so none was compared."], "values": {"formation_energy_eV_per_atom": -0.858, "energy_above_hull_meV_per_atom": 92, "cohesive_energy_eV_per_atom": 5.47, "band_gap_eV": 0.0, "states_at_fermi_level_per_eV_per_atom": 0.38, "unenhanced_sommerfeld_coefficient_mJ_per_K2_per_mol_of_atoms": 0.9, "density_g_per_cm3": 7.95, "volume_Å3_per_atom": 20.87, "magnetic_order": "none", "dimensions_of_bonding": 3, "is_polar": false, "nearest_neighbours_Å": {"Ru–N": 1.9, "La–N": 2.62, "La–Pd": 3.24}, "neighbours": {"La": "2 N at 2.62 Å (180° apart), 4 Ru at 3.24 Å, 4 Pd at 3.24 Å and 6 La (4 at 3.70 and 2 at 3.81 Å)", "Ru": "2 N at 1.90 Å (180° apart), 8 La at 3.24 Å and 4 Pd at 3.70 Å", "Pd": "8 La at 3.24 Å and 4 Ru at 3.70 Å", "N": "2 Ru at 1.90 Å (180° apart) and 4 La at 2.62 Å [NRu₂La₄ octahedron]"}, "shortest_distances_of_other_pairs_Å": {"Ru–Ru": 3.81, "Pd–Pd": 3.81}, "lowest_mixture_of_other_formulas": [{"formula": "LaN", "space_group": "I4mm", "share_of_atoms": 0.4, "formation_energy_eV_per_atom": -1.531, "structure_is_from": "our own calculations"}, {"formula": "LaPd", "space_group": "Cmcm", "share_of_atoms": 0.4, "formation_energy_eV_per_atom": -0.844, "structure_is_from": "the Materials Project"}, {"formula": "Ru", "share_of_atoms": 0.2}], "energy_above_that_mixture_meV_per_atom": 92}, "structure": {"cell": {"a": 5.236, "c": 3.806}, "sites": [["La", "2e", 0, 0.5, 0.5], ["Ru", "1a", 0, 0, 0], ["Pd", "1c", 0.5, 0.5, 0], ["N", "1b", 0, 0, 0.5]], "relaxed_in": "r²SCAN", "before_relaxation": {"source": "a calculated one from the Alexandria database", "space_group": "P4/mmm", "cell": {"a": 5.25, "c": 3.83}, "sites": [["La", "2e", 0, 0.5, 0.5], ["Ru", "1a", 0, 0, 0], ["Pd", "1c", 0.5, 0.5, 0], ["N", "1b", 0, 0, 0.5]]}}, "notes_on_the_results": {"notes": ["The formation energy is relative to double hcp La, hcp Ru, fcc Pd (ferromagnetic in r²SCAN, unlike the real metal; the moments lower that metal by about 10 meV per Pd atom) and N₂ molecules.", "The LaN in the mixture lies 12 meV per atom below a measured form, which is in space group Fm-3m (COD 1537959).", "No lower state came from starting with parallel or opposed spins."]}, "run_times": {"relaxation_and_ground_state": ["The learned potential PET-MAD, first guess at the structure, which DFT may not use (5 atoms): 8 s on 4 vCPUs (Intel Xeon).", "r²SCAN single point, 12 runs: from 4 s (5 atoms, 320 k-points, light settings) to 26 s (10 atoms, 160 k-points, spin-polarised, light settings) on 4 vCPUs, summing to 2.2 min.", "r²SCAN relaxation, 2 runs (5 atoms, 4 steps): 12 s (350 k-points) and 17 s (882 k-points) on 4 vCPUs (Intel Xeon).", "r²SCAN single point with band energies (5 atoms, 432 k-points, bands at 213 k-points): 9 s on 4 vCPUs (AMD EPYC).", "Together these used 12 vCPU-minutes."]}}